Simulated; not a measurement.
{"formula": "Y2PtAl8", "space_group": "P4/mmm", "property": "electric field gradients and quadrupole couplings", "method": {"name": "r²SCAN", "program": "dft", "known_error": "These runs use's own PAW data, which differ from the ground state's."}, "notes": ["The gradients are for atoms at rest. Vzz is the tensor's principal value of largest size. A coupling is the size of eQVzz/h, for the isotope's tabulated quadrupole moment Q (Stone, IAEA, INDC(NDS)-0833, 2021). A site's number counts its element's sites in the structure's order.", "Spin–orbit coupling is left out, which can move the gradients at and beside Pt. In our tests it moved some heavy elements' by next to nothing, and Bi's in Bi₂Se₃ by over half.", "We haven't compared a gradient at Pt with measurement, so the known error doesn't cover it."], "caution": "Some of these results are doubtful; see the notes after them.", "structure": {"cell": {"a": 4.284, "c": 11.135}, "sites": [["Y", "2g", 0, 0, 0.3113], ["Pt", "1a", 0, 0, 0], ["Al", "2e", 0, 0.5, 0.5], ["Al", "2h", 0.5, 0.5, 0.3033], ["Al", "4i", 0, 0.5, 0.1243]], "relaxed_in": "r²SCAN", "starting_structure": "a calculated one from the Alexandria database"}, "values": {"sites": {"Y": {"Vzz_1e21_V_per_m2": 0.67, "asymmetry": 0.0}, "Pt": {"Vzz_1e21_V_per_m2": 6.68, "asymmetry": 0.0, "Vzz_axis": "along c"}, "Al1": {"Vzz_1e21_V_per_m2": 2.55, "asymmetry": 0.28, "isotope": "27Al", "quadrupole_coupling_size_MHz": 9.05, "highest_NQR_line_MHz": 2.67}, "Al2": {"Vzz_1e21_V_per_m2": 1.71, "asymmetry": 0.0, "isotope": "27Al", "quadrupole_coupling_size_MHz": 6.06, "highest_NQR_line_MHz": 1.82}, "Al3": {"Vzz_1e21_V_per_m2": 3.72, "asymmetry": 0.34, "isotope": "27Al", "quadrupole_coupling_size_MHz": 13.2, "highest_NQR_line_MHz": 3.87}}}, "ground_state": {"method": "r²SCAN", "program": "dft", "energy_above_hull_meV_per_atom": 42, "magnetic_order": "none"}, "notes_on_the_results": {"notes": ["At Pt, a coarser mesh of k-points changes the gradient by 7%.", "By Löwdin's projections in the DFT code, Pt's d orbitals hold 9.00 electrons, and dxy + dx²−y² − (dxz + dyz)/2 − dz² is −0.02, with z along the axis of Vzz. These counts move charge from anions to cations, so they compare only between sites with like neighbours, and to about 0.03 electron. A positive imbalance makes Vzz more positive, but uneven p orbitals, which aren't counted, often outweigh it.", "The gradient at Pt is what is left of large parts that cancel.", "At Y, Al1, Al2 and Al3, a coarser mesh of k-points may change the gradient by up to a quarter, or by 0.04 × 10²¹ V/m² where it is small."]}, "run_times": {"this_property": ["r²SCAN single point with electric field gradients (11 atoms, 968 k-points): 50 s on 4 vCPUs (Intel Xeon).", "r²SCAN single point with electric field gradients on a coarser k-mesh as a check (11 atoms, 432 k-points): 29 s on 4 vCPUs (Intel Xeon).", "r²SCAN single point (11 atoms, 432 k-points): 11 s on 4 vCPUs (AMD EPYC).", "Together these used 6.0 vCPU-minutes."]}}